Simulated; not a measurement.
{"formula": "Ho3CuSiS7", "space_group": "P6_3", "property": "surface energy and band edges", "of": {"face": "(1 1 -2 0)", "termination": "Ho, with HoS at 0.35 Å beneath it as cut"}, "method": {"name": "r²SCAN on a slab, with HSE06 for the band edges that are marked so", "program": "our DFT code", "known_error": "In our tests on ten faces, ionisation energies were on average 0.4 eV off in HSE06 and 0.8 in r²SCAN, and up to 1.1 and 1.7 too low (MgO), and seven faces' affinities 0.3 and 0.4 eV off on average, and up to 0.9 and 1.2; the surface energy is untested."}, "notes": ["The band edges are the crystal's own, and leave out the face's states in the gap.", "The cut parts a slightly buckled plane of atoms, and a face that ends in the whole plane can have very different values.", "The band edges leave out the 4f levels of Ho, which may really lie in the gap and set the ionisation energy or the affinity.", "The slab is bare and stoichiometric. A learned potential (PET-OMat) chose its cut and starting positions, from which r²SCAN relaxed it, with its middle held. A reconstruction may have been missed.", "The remaining notes are on the crystal's structure and ground state.", "Ho is calculated as trivalent, with its 4f electrons held in the core, so their moment and levels are left out. Its PAW file is pslibrary's, regenerated with an added f projector that was set by agreement with VASP.", "r²SCAN puts Cu's and Ag's filled d levels too high, so such a compound's gap is typically 0.6 to 1.1 eV too narrow, and can close."], "structure": {"cell": {"a": 9.817, "c": 5.685}, "sites": [["Ho", "6c", 0.1303, 0.3576, 0], ["Cu", "2a", 0, 0, 0.4515], ["Si", "2b", "1/3", "2/3", 0.5892], ["S", "2b", "1/3", "2/3", 0.2197], ["S", "6c", 0.0958, 0.2579, 0.4687], ["S", "6c", 0.1058, 0.5824, 0.7388]], "relaxed_in": "r²SCAN", "starting_structure": "a calculated one from the Materials Project", "slab": {"atoms": 120, "thickness_A": 24.5, "surface_cell": {"a": 5.68, "b": 17.0, "gamma": 90.0}}}, "values": {"surface_energy_J_per_m2": 0.92, "ionisation_energy_eV": 4.6, "electron_affinity_eV": 2.49, "ionisation_energy_hse06_eV": 5.05, "electron_affinity_hse06_eV": 2.28, "gap_at_face_eV": 1.38, "filled_surface_states_above_valence_top_eV": 0.55, "empty_surface_states_below_conduction_bottom_eV": 0.17, "tensile_surface_stress_averaged_over_directions_N_per_m": 0.3, "outer_atoms_move_out_from_slab_middle_A": {"Ho": -0.37}}, "ground_state": {"method": "r²SCAN", "program": "our DFT code", "energy_above_hull_meV_per_atom": 0, "magnetic_order_without_4f_moments": "none"}, "notes_on_the_results": {"notes": ["The cut breaks 16.6 Ho–S (2.74 to 3.14 Å) bonds per nm², besides 2.1 Ho–Cu (3.09 Å) contacts, for the two new faces together.", "Another cut of this face gives 0.98 J/m²."]}, "run_times": {"this_property": ["The learned potential PET-OMat, first guess at the structure, which DFT may not use (24 atoms): 12 s on 4 vCPUs (Intel Xeon).", "The learned potential PET-OMat, screening and relaxations of candidate slabs, 5 runs (at most 128 atoms): from 64 s (1 face) to 12 min (13 faces) on 16 vCPUs, summing to 20 min.", "Our DFT code, r²SCAN relaxation in a fixed cell, 6 runs (cell with vacuum): from 32 s (48 atoms, 6 k-points, 5 steps) to 99 s (120 atoms, 3 k-points, 6 steps) on 16 vCPUs (AMD EPYC), summing to 5.9 min.", "Our DFT code, r²SCAN single point, 23 runs: from 15 s (48 atoms, 6 k-points, cell with vacuum) to 15 min (120 atoms, 30 k-points, cell with vacuum) on 16 vCPUs (AMD EPYC), summing to 67 min.", "Our DFT code, r²SCAN single point, 5 runs (24 atoms): from 20 s (45 k-points) to 34 s (36 k-points) on 4 vCPUs (AMD EPYC), summing to 2.3 min.", "Our DFT code, r²SCAN single point with band energies, 3 runs (bands at 18 k-points, cell with vacuum): from 99 s (72 atoms, 12 k-points) to 5.1 min (120 atoms, 8 k-points) on 16 vCPUs, summing to 11 min.", "Our DFT code, r²SCAN single point with band energies (24 atoms, 36 k-points, bands at 1 k-point): 21 s on 4 vCPUs (AMD EPYC).", "Our DFT code, HSE06 single point with band energies (24 atoms, 36 k-points, bands at 2 k-points): 3.6 min on 16 vCPUs (AMD EPYC).", "Our DFT code, HSE06 single point, 3 runs (cell with vacuum): from 28 min (48 atoms, 6 k-points) to 36 min (72 atoms, 3 k-points) on 16 vCPUs (AMD EPYC), summing to 95 min.", "Together these used 54 vCPU-hours.", "These runs were for 9 cuts of its faces together."]}}